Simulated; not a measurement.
{"formula": "MgGe0.75Si0.25As2", "space_group": "I-42d", "property": "random alloy", "of": {"alloy": "MgGe1-xSixAs2", "x": 0.25}, "method": {"name": "r²SCAN on a special quasirandom cell of 96 atoms, at 0 K and without the entropy of mixing; the gap is HSE06's without spin–orbit coupling, self-consistent on one k-point, plus what a dense mesh adds in the end members, and with degenerate band edges averaged", "program": "The DFT code, and icet 4.0 for the arrangement", "known_error": "In our tests on 14 alloys of tetrahedral semiconductors, the gap (with spin–orbit coupling, where that was calculated) was on average 0.2 eV narrower than the measured one (mostly at low temperature); outside the nitrides the bowing was on average 0.1 eV off, and usually too small; and six alloys' interaction parameters lay on average 0.03 eV from those fitted to phase diagrams, usually above."}, "notes": ["The gap with spin–orbit coupling is HSE06's, less the 0.05 eV that the coupling takes from the end members' gaps in r²SCAN, in proportion.", "The distances are means over each shared site's 4 nearest atoms.", "Coordinates of k are in the reciprocal axes of the conventional cell."], "values": {"band_gap_eV": 1.7, "band_gap_with_spin_orbit_eV": 1.65, "gap_type": "direct", "valence_top_at": "Γ", "conduction_bottom_at": "Γ", "gaps_to_the_conduction_edge_at_other_points_eV": {"zone-boundary point k = (0.5, 0.5, 0)": 1.92}, "bowing_at_this_x_eV": 0.25, "end_members_gaps_in_this_structure_eV": {"MgGeAs2": 1.51, "MgSiAs2": 1.81}, "mixing_energy_meV_per_atom": 0.4, "interaction_parameter_eV_per_shared_site": 0.009, "formation_energy_eV_per_atom": -0.374, "density_g_per_cm3": 4.02, "volume_Å3_per_atom": 24.34, "volume_above_vegards_law_percent": 0.0, "mean_nearest_neighbour_distances_Å": {"Ge–As": 2.44, "Si–As": 2.36}}, "structure": {"cell": {"a": 5.95, "c": 10.998}, "sites": [["Mg", "4a", 0, 0, 0], [{"Ge": 0.75, "Si": 0.25}, "4b", 0, 0, 0.5], ["As", "8d", 0.2781, 0.25, 0.125]], "relaxed_in": "r²SCAN", "starting_structure": "one between the relaxed MgGeAs2 and MgSiAs2, both begun in the structure of MgGeAs2, which is a calculated one from the Materials Project"}, "ground_state": {"method": "r²SCAN", "program": "dft", "energy_above_hull_meV_per_atom": 6}, "notes_on_the_results": {"notes": ["Two conduction states at Γ cross in this series. One is zinc blende's s-like state, which is the lower of the two in MgGeAs2. The cations' order folds the other to Γ from zinc blende's zone boundary, and it's the lower in MgSiAs2, whose least gap needn't be at Γ. This cell's edge is the s-like one, by an unfolding of its semilocal levels onto zinc blende, with the shift that HSE06 gives them in the end members. The bowing is taken between the end members' HSE06 gaps to that same state, which are 1.51 eV in MgGeAs2 and 2.46 in MgSiAs2.", "Among measured and predicted phases the hull is of Mg3As2 (Ia-3), GeAs (C2/m), MgSiAs2 (I-42d) and GeAs2 (Pbam), and lies 6 meV per atom below the end members in this structure, from which the mixing energy is taken.", "The structure is the supercell's average, in MgGeAs2's symmetry, and the atoms lie up to 0.09 Å from its sites. A learned potential took the relaxation's first steps, and DFT finished it.", "The formation energy is relative to hcp Mg, diamond Ge, diamond Si and black As (not its usual form)."]}, "run_times": {"this_property": ["r²SCAN single point, 2 runs (8 atoms): 14 s (200 k-points) and 26 s (75 k-points, spin-polarised) on 4 vCPUs (Intel Xeon Platinum 8488C).", "r²SCAN relaxation (8 atoms, 75 k-points, 5 steps): 11 s on 4 vCPUs (Intel Xeon 6975P-C).", "r²SCAN single point with band energies, 2 runs (8 atoms, 75 k-points): 7 s (bands at 14 k-points) and 12 s (bands at 49 k-points) on 4 vCPUs (Intel Xeon 6975P-C).", "The learned potential PET-MAD, first guess at the structure, which DFT may not use (8 atoms): 13 s on 4 vCPUs (AMD EPYC).", "r²SCAN single point, 4 runs (8 atoms): from 9 s (75 k-points, spin-polarised) to 11 s (96 k-points) on 4 vCPUs (AMD EPYC), summing to 40 s.", "r²SCAN relaxation (8 atoms, 75 k-points, 5 steps): 10 s on 4 vCPUs (AMD EPYC).", "r²SCAN relaxation (96 atoms, 2×2×2 k-mesh, 5 steps): 90 s on 16 vCPUs (AMD EPYC).", "r²SCAN single point with band energies, 4 runs (8 atoms): from 7 s (12 k-points, bands at 5 k-points) to 10 s (75 k-points, bands at 38 k-points) on 4 vCPUs (AMD EPYC), summing to 32 s.", "r²SCAN single point with band energies (96 atoms, 1 k-point, bands at 3 k-points): 31 s on 16 vCPUs (AMD EPYC).", "The learned potential PET-MAD, relaxations of the shaken end members, with the choice of their supercell (96 atoms): 54 s on 4 vCPUs (AMD EPYC).", "HSE06 single point with band energies, 4 runs (8 atoms, bands at 5 k-points): from 18 s (12 k-points) to 26 s (75 k-points) on 16 vCPUs (AMD EPYC), summing to 86 s.", "icet and the learned potential PET-MAD, search for a special quasirandom structure, and its relaxation to start DFT from (96 atoms): 35 s on 4 vCPUs (AMD EPYC).", "r²SCAN+SOC single point with band energies, 2 runs (8 atoms, 12 k-points, bands at 5 k-points): 15 to 17 s each on 4 vCPUs (AMD EPYC).", "HSE06 single point with unfolded bands (96 atoms, 1 k-point, bands at 2 k-points): 19 min on 32 vCPUs (AMD EPYC).", "HSE06 single point with unfolded bands, 2 runs (8 atoms, 12 k-points, bands at 2 k-points): 61 to 94 s each on 16 vCPUs (Intel Xeon).", "r²SCAN single point with unfolded bands, 3 runs (bands at 2 k-points): from 3 s (8 atoms, 12 k-points) to 4.1 min (96 atoms, 1 k-point) on 16 vCPUs (Intel Xeon), summing to 4.3 min.", "Together these used 13 vCPU-hours.", "Its runs, timed or not, include those on its pure end members."]}}